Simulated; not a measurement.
{"formula": "Mg3ZnO4", "space_group": "P-43m", "property": "point defect", "of": {"defect": "interstitial O"}, "method": {"name": "HSE06 supercell at one k-point, with the atoms held where r²SCAN left them after a search in PBEsol, and corrected for its size", "program": "VASP 6.6.1, with our DFT code for the band gap and the permittivities, and pydefect 0.10.1 for the correction"}, "notes": ["Each charge's spin was chosen at a k-point that splits degenerate levels, and in PBEsol unless another came close there, so a higher one may be the true one. Only its likeliest places were calculated, so a lower one may have been missed. Only the nearest neighbours are listed, so longer bonds may be left out.", "The remaining notes are on the crystal's structure and ground state.", "The gap in r²SCAN is typically 20 to 30% too narrow, by our tests."], "caution": "Some of these results are doubtful; see the notes after them.", "structure": {"cell": {"a": 4.557}, "sites": [["Mg", "3c", 0, 0.5, 0.5], ["Zn", "1a", 0, 0, 0], ["O", "4e", 0.2518, 0.2518, 0.2518]], "relaxed_in": "r²SCAN", "starting_structure": "a calculated one from the Alexandria database"}, "values": {"host_band_gap_eV": 4.45, "stable_charges": [1, 0, -2], "transition_levels": [{"charges": "+1/0", "above_valence_band_eV": 0.37, "below_conduction_band_eV": 4.08}, {"charges": "0/-2", "above_valence_band_eV": 3.88, "below_conduction_band_eV": 0.58}]}, "ground_state": {"method": "r²SCAN", "program": "our DFT code", "energy_above_hull_meV_per_atom": 107, "magnetic_order": "none"}, "notes_on_the_results": {"notes": ["Charges from +2 to −2 were calculated, in a supercell of 72 atoms whose images lie 10.2 Å apart. There, at one mean-value k-point, away from Γ, VASP relaxed 18 defect structures with PBEsol, and then, with r²SCAN, the best at each charge that the defect held. A relaxation stops, often at its first step in the second functional, once it is predicted to gain under 4 meV more in the first or 8 meV in the second, and that gain is counted. One that runs out of steps may have up to 50 meV left. The size correction (after Kumagai and Oba) uses a static permittivity of 6.3.", "VASP then ran HSE06 on four of the defect's structures and on the perfect cell, with the atoms held. Those are the states that were stable in r²SCAN or might become so, and the hybrid hasn't tested any other charge. The valence-band top is the perfect cell's highest level, moved by r²SCAN's step from its k-point to the true top, and the gap of 4.5 eV is HSE06's by our DFT code.", "As the Fermi level rises through the gap, the defect's charge goes from +1 to 0, then −2. (+1/0) lies 0.37 eV above the valence-band top and 4.08 eV below the conduction-band bottom. (0/−2) lies 3.88 eV above the valence-band top and 0.58 eV below the conduction-band bottom. It takes more than one electron at once (negative U), and there the charge −1 lies 0.31 eV higher.", "Counting from the valence-band top, the study from r²SCAN's energies, in the same gap, has (+1/0) at 0.81 eV; (0/−2) at 3.78 eV.", "At a charge of −2, it has 1 Zn at 1.84 Å and 3 Mg at 1.86 Å. At a charge of 0, it has 1 O at 1.52 Å, and one O atom has moved 0.8 Å away from it. At a charge of +1, with one unpaired electron and 64% of the atoms' spin on two O, it has 1 O at 1.46 Å, and one O atom has moved 0.8 Å away from it.", "At a charge of +1, HSE06 leaves a force of 2.5 eV/Å, net of any in the perfect cell, on an atom, so that state might gain up to some tenths of an eV by relaxing.", "HSE06 often makes so wide a gap too narrow, by a few tenths of an eV or, in the widest, by over 2 eV, so levels may lie further from one edge or both than is given, and one just inside the true gap may be missed.", "The remaining notes are on the crystal's structure and ground state.", "Another structure of this formula, one from the Materials Project in space group Pm-3m, lies 85 meV per atom below the crystal."], "on_the_method": {"known_error": "This sort of defect wasn't checked systematically, but donors' levels deeper than 0.1 eV were 0.3 eV from measured ones on average, and anion vacancies' 0.5 eV."}}, "run_times": {"this_property": ["Our DFT code, r²SCAN single point (8 atoms, 5×5×5 k-mesh): 5 s on 4 vCPUs (AMD EPYC).", "Our DFT code, HSE06 single point with band energies (8 atoms, 54 k-points, bands at 1 k-point): 9 s on 16 vCPUs (AMD EPYC).", "Our DFT code, r²SCAN single point with band energies (8 atoms, 256 k-points, bands at 4 k-points): 7 s on 4 vCPUs (AMD EPYC).", "Our DFT code, r²SCAN DFPT Γ-point phonons, permittivity and Born charges with their ground state (8 atoms, 5×5×5 k-mesh, further k-points of its own for the field's response): 24 s on 4 vCPUs (AMD EPYC).", "pydefect, finite-size charge corrections, 20 runs: 2 to 3 s each on 4 vCPUs (AMD EPYC), summing to 46 s.", "Its runs, timed or not, include those on the perfect crystal, and the semilocal search for the defect's structures."]}}